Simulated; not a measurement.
{"formula": "Na3Tl3PuI8", "space_group": "R-3m", "property": "Bader charges", "method": {"name": "r²SCAN+U (U = 1 eV on Pu), with Bader's analysis of the density", "program": "our DFT code", "known_error": "In our tests on over 100 crystals, our DFT code's and VASP's mean charges of an element differed by 0.01 e in the median, and by about 0.3 e at most, in perchlorates, where our DFT code's match a calculation with all the electrons."}, "notes": ["A Bader charge is not an oxidation state: in a salt it's usually smaller, and in an alloy it also counts how the atoms share the space.", "Our own script averages the atoms' charges, and gives any maximum of the density on a bond between two like atoms of a non-metal or metalloid to those atoms.", "The values leave out spin–orbit coupling.", "The remaining notes are on the crystal's structure and ground state.", "The ground state's two gaps alone don't show whether spin–orbit coupling has inverted the bands.", "With spin–orbit coupling a gap in r²SCAN+U is usually too narrow, unless the bands are inverted, so it needn't be nearer the real one than the gap without.", "r²SCAN+U can choose the wrong magnetic order, or give one to a crystal that really has none."], "caution": "The crystal's structure or ground state is in some doubt; see the notes after the results.", "structure": {"cell": {"a": 9.388, "c": 24.274}, "sites": [["Na", "9d", 0.5, 0, 0.5], ["Tl", "9e", 0.5, 0, 0], ["Pu", "3b", 0, 0, 0.5], ["I", "6c", 0, 0, 0.2407], ["I", "18h", 0.167, 0.833, 0.5746]], "relaxed_in": "r²SCAN+U (U = 1 eV on Pu)", "starting_structure": "a calculated one from the Alexandria database"}, "values": {"mean_charges_e": {"Na": 0.87, "Tl": 0.61, "Pu": 1.43, "I": -0.74}, "mean_basin_volumes_Å3": {"Na": 10.7, "Tl": 34.6, "Pu": 26.5, "I": 54.7}}, "ground_state": {"method": "r²SCAN+U", "program": "our DFT code", "energy_above_hull_meV_per_atom": 18, "magnetic_order": "ferromagnetic", "kind_of_order_is_decided_in_this_method": false}, "notes_on_the_results": {"notes": ["The basins leave out 3% of the cell, where the density is under 0.001 electrons per bohr³.", "The remaining notes are on the crystal's structure and ground state.", "The ground state's moments on plutonium are the spins alone, without the orbital moments that spin–orbit coupling brings. The real moments on plutonium, and their order, may be quite different, or they may vanish.", "The magnetic order is undecided, since the lowest states are too close to rank with confidence. The spins lie 9.4 Å or more apart and hardly couple, so they would be paramagnetic at all but the lowest temperatures."]}, "run_times": {"this_property": ["Our DFT code, r²SCAN+U single point with Bader charges (15 atoms, 4×4×4 k-mesh, spin-polarised): 47 s on 16 vCPUs (Intel Xeon)."]}}